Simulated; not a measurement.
{"formula": "KLiPaS3", "space_group": "P2_1/m", "property": "refractive index and optical absorption", "method": {"name": "r²SCAN+rVV10 by independent particles, moved to HSE06's gap, without excitons, local fields, phonons or spin–orbit coupling", "program": "dft", "known_error": "We have no test on magnets, and in our tests on 54 other crystals with direct gaps over 1.2 eV, it missed the refractive index measured below the gap by 3% on average."}, "notes": ["Spin–orbit coupling, which is left out, splits a partly filled f shell, and may change the gap and this spectrum markedly.", "The onsets share the error of HSE06's gap. We have no test on such magnets, and in our tests on four magnetic dioxides of actinides HSE06 missed the measured gap by 0.3 eV on average.", "The remaining notes are on the crystal's structure and ground state.", "Few compounds of Pa have been made, so a missing competing phase is likelier than usual.", "A partly filled 5f shell has several states in r²SCAN, and a calculation can end in one that is up to 0.1 eV per atom above the lowest, with another gap and another ranking of the magnetic orders.", "r²SCAN puts the filled 5f levels of protactinium too high and the empty ones too low, so the real gap may be much wider than r²SCAN's.", "With spin–orbit coupling a gap in r²SCAN+rVV10 is usually too narrow, so it needn't be nearer the real one than the gap without.", "r²SCAN+rVV10 can choose the wrong magnetic order, or give one to a crystal that really has none."], "caution": "Some of these results are doubtful; see the notes after them.", "structure": {"cell": {"a": 8.669, "b": 4.116, "c": 8.929, "beta": 104.31}, "sites": [["K", "2e", 0.1995, 0.25, 0.2494], ["Li", "2e", 0.0789, 0.25, 0.5907], ["Pa", "2e", 0.6787, 0.25, 0.1608], ["S", "2e", 0.1246, 0.25, 0.8692], ["S", "2e", 0.5407, 0.25, 0.8407], ["S", "2e", 0.7997, 0.25, 0.4636]], "relaxed_in": "r²SCAN+rVV10", "starting_structure": "a calculated one from the Alexandria database"}, "values": {"refractive_index_at_long_wavelengths": 2.09, "electronic_permittivity": 4.38, "refractive_index_at_589_nm": 2.3, "refractive_index_at_589_nm_by_polarisation": {"at 33° from a": 2.06, "at 49° from b": 2.38, "at 41° from b": 2.44}, "birefringence_at_long_wavelengths": 0.182, "birefringence_at_589_nm": 0.383, "abbe_number": null, "onset_of_direct_absorption_at_1_per_μm_eV": 2.15, "onset_above_band_gap_eV": 0.05, "onset_of_direct_absorption_at_10_per_μm_eV": 2.33, "direct_absorption_at_589_nm_per_μm": 0, "efficiency_of_an_ideal_solar_cell_0.5_μm_thick_by_direct_absorption_percent": 17.2}, "ground_state": {"method": "r²SCAN+rVV10", "program": "dft", "energy_above_hull_meV_per_atom": 33, "magnetic_order": "antiferromagnetic"}, "notes_on_the_results": {"notes": ["Every transition is moved up by 1.45 eV, which makes the least direct gap 2.11 eV, as in HSE06. That is also its band gap, to within 0.02 eV.", "The transition across r²SCAN+rVV10's least direct gap is forbidden or nearly so: its Kane energy 2|p|²/m is under 0.01 eV. No transition at that point up to 3.0 eV higher has a mean Kane energy of 1 eV.", "Some polarisation reaches 1 per μm at 2.12 eV, and at 2.26 eV all of them do, a spread of 0.14 eV. The first polarisation lies at 36° from b and the last at 35° from a, 73° apart.", "Up to 9 eV, the mean ε₂, smoothed by 0.1 eV, has peaks of 1.2 at 2.4 eV, 0.31 at 3.6 eV and 5.7 at 6.1 eV.", "The mean index doesn't rise from 656 nm to 486, where it is 2.20 and 2.03, so it has no Abbe number.", "Sunlight (AM1.5G) offers 12.5 mA/cm² above the band gap of 2.10 eV, of which a film 500 nm thick on a mirror, with no reflection at its front, absorbs 10.4. With only the radiative loss of a perfect absorber with that gap, a film's efficiency would be 17.2%. That is as uncertain as the absorption near the edge.", "The shift exceeds the gap that it corrects, so the strength of the absorption near the edge is uncertain. Where that absorption is strong, the index is uncertain too, even at long wavelengths. In a magnet one shift for all transitions is crude, and those within an ion's own shell, which colour many such crystals, are missing. With Pa, spin–orbit coupling could lower the edge by anything from almost nothing to about 1.2 eV, and no value from this spectrum is corrected for that. If p, d or f levels of Pa form a band edge, spin–orbit coupling mixes them, which can brighten a weak or forbidden transition, though not one that parity forbids, and can shrink the spread between polarisations. r²SCAN+rVV10 misplaces the f levels of Pa, so the transitions from or to them are unreliable.", "The remaining notes are on the crystal's structure and ground state.", "The ground state's moments on protactinium are the spins alone, without the orbital moments that spin–orbit coupling brings. The real moments on protactinium, and their order, may be quite different, or they may vanish."]}, "run_times": {"this_property": ["HSE06 single point with band energies, 2 runs (24 atoms, 18 k-points, bands at 6 k-points, spin-polarised): 14 to 15 min each on 32 vCPUs (Intel Xeon).", "PBEsol+U single point, 2 runs (24 atoms, 6 k-points, spin-polarised): 31 s to 5.6 min each on 4 vCPUs (Intel Xeon).", "PBEsol+U search for the lowest filling of the orbitals (24 atoms, 6 k-points, spin-polarised, light settings): 5.0 min on 4 vCPUs (Intel Xeon).", "r²SCAN+rVV10 single point with independent-particle optics, 2 runs (24 atoms, 72 k-points, spin-polarised): 2.2 min (1 k-point for the optics, 84 empty bands) and 72 min (160 empty bands, k·p interpolation between the k-points) on 16 vCPUs (Intel Xeon).", "Together these used 36 vCPU-hours."]}}